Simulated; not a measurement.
{"material": "amorphous SiO₂/largely crystalline HfO₂ with an oxide layer of 50% Al and 50% Mg, at 3.6×10¹⁴ cations/cm²", "family": "thinner and thicker dipole layers between amorphous silica and largely crystalline hafnia", "design": {"dopant": "Mg", "codopant": "Al", "share": 50, "cations": 4}, "added_cations_1e14_per_cm2": {"Al": 1.81, "Mg": 1.81}, "method": "Learned potentials made this structure. NEP89 quenched the two films, and PET-MAD relaxed them, and then, with every mass set to 25 u, melted the middle of the stack at 5000 K, held it at 3200 K for 4.5 ps, cooled it to 1400 K in 9 ps and then to 100 K, and relaxed it. r²SCAN at 500 eV (PAW, Γ point, dipole correction) then relaxed it for up to 12 steps, towards 0.12 eV/Å. Atoms tagged 0 stayed where the potentials put them, and those tagged 2 moved as one body. The undoped stacks' and crystalline oxides' values were calculated beforehand in the DFT code, with the same PAW files. A threshold shift is the vacuum step of a blank, which is the same stack with a layer of HfO₂, less this stack's. The blank's layer has as many cations as this one. What HSE06 adds to the blank is taken from a blank with eight. No cell was tested for whether bonds still join the silica to the hafnia.", "check_against_measurements": "At this dose the method failed its check. With La, Al and Y, mean shifts from the blank were 0.165 V off, where predicting no shift gives 0.166, though the three came out in the measured order. From the stack with no layer, which wasn't the check's zero, they were 0.05 V off. The measured values were interpolated or scaled from other doses, and the other elements and quantities are unchecked at this one. Measured with Al alone, in other stacks: +40 mV for each 10¹⁴/cm² (Suarez-Segovia et al., IEEE Electron Device Letters), and +0.12 V for 0.56 nm of its oxide (Zheng et al., IEEE Transactions on Electron Devices, 2022). Measured with Mg alone, in other stacks: −0.2 V (Ritzenthaler et al., ICICDT 2015) and −0.5 V (Sato et al., VLSI Symposium 2008), both at unknown doses.", "limits": "There is no silicon channel, gate metal or fixed charge, and the layer was put at the interface by hand. The potentials have no explicit long-range electrostatics. PET-MAD's energies favour large dipoles more than r²SCAN's do, so it probably exaggerates differences between layers. The slab's free faces can set its gap. The melt's height is fixed by an assumed volume for each oxide, which the added thickness mostly repeats.", "note": "This is one small glass. Its step scatters from glass to glass by 0.6 to 1.2 V, depending on the layer, so only the mean of many is a prediction. A state's shares are as the DFT code divides it among the atoms, and another division would give other shares.", "zero_of_the_shifts": "The blank only adds HfO₂ to HfO₂, which should shift nothing, yet its vacuum step lies 0.21 ± 0.05 V from that of the stack with no layer, for an unknown cause. So the zero of these shifts is unsure by about that much, and those from the blank were mostly more negative than the measured ones. This layer's mean shift is negative from the blank and positive from the stack with no layer, so the calculation doesn't show which way it moves a threshold.", "threshold_shift_of_all_cells_V": {"mean": -0.054, "standard_error": 0.075, "cells": 126, "mean_from_the_stack_with_no_layer": 0.156}, "r2SCAN": {"vacuum_step_hafnia_less_silica_eV": -0.701, "slab_gap_eV": 4.116, "highest_filled_state_shares": {"Si": 0.0, "O": 0.96, "Hf": 0.04, "Al": 0.0, "Mg": 0.0}, "lowest_empty_state_shares": {"Si": 0.0, "O": 0.4, "Hf": 0.6, "Al": 0.0, "Mg": 0.0}, "threshold_shift_V": -1.124, "largest_force_left_eV_per_angstrom": 0.451, "dopants": {"Al": {"effective_coordination_number": 4.39, "oxygen_bond_angstrom": 1.818, "share_of_its_oxygens_on_Si": 0.62, "share_of_its_oxygens_on_Hf": 0.62}, "Mg": {"effective_coordination_number": 4.49, "oxygen_bond_angstrom": 2.084, "share_of_its_oxygens_on_Si": 0.64, "share_of_its_oxygens_on_Hf": 0.73}}, "Si_O_Si_bridges": 40, "oxygens_on_one_Si": 17, "O_O_bonds": 0}, "structure_from_the_learned_potentials": {"cell_angstrom": [10.5, 10.5, 27.0], "elements": "Si O Si O O O O O O Si O O Si O O O Si O O O Si O O O Si O O O O O Si O Si Si Si Si Si Si O O O O O Si Si O O O Si O O Si O Si Si O O Si O Si O O O O Si O O O O O Si O O Hf O O O O O O O O Hf Hf O Hf O O Hf O O O O O O O O O Hf Hf Hf Hf Hf Hf Hf O Hf O O O O O Hf Hf Hf Hf O O O Hf O O O Hf O O O Hf O O O O O Hf Hf O O O O Hf O Hf O O O Al O O Mg Al O O Mg", "tags": "001010011000010001111111000001010000111000110110110101100110010001101110211221221112112121212112221212111221111211212211222211222212122112121221111111111", "positions_angstrom": [[4.132, 8.754, 5.817], [2.688, 8.373, 5.115], [9.186, 10.31, 12.111], [7.721, 10.191, 6.178], [6.943, 0.625, 15.601], [3.812, 10.216, 6.425], [1.936, 1.716, 5.935], [3.962, 3.2, 10.018], [4.841, 9.314, 11.494], [5.612, 3.394, 6.529], [0.353, 2.418, 8.025], [10.269, 0.332, 6.531], [8.254, 7.881, 8.352], [9.479, 2.846, 10.194], [8.756, 3.938, 7.787], [3.432, 5.638, 8.235], [9.342, 2.672, 8.618], [1.609, 2.495, 10.257], [2.792, 7.767, 12.118], [6.348, 2.21, 10.57], [4.009, 8.014, 11.033], [6.204, 4.726, 10.447], [7.599, 2.358, 13.186], [10.119, 6.434, 11.517], [0.407, 1.832, 6.487], [3.043, 1.366, 8.204], [9.001, 9.326, 8.335], [4.945, 4.82, 6.105], [0.233, 7.231, 5.436], [9.122, 8.724, 11.902], [9.237, 6.753, 5.875], [3.375, 8.1, 9.547], [8.638, 3.799, 6.16], [2.546, 6.866, 8.86], [3.883, 5.871, 6.68], [1.753, 7.31, 5.962], [8.762, 7.235, 11.354], [9.334, 9.086, 16.736], [3.394, 0.752, 10.867], [9.83, 2.774, 5.659], [2.514, 5.866, 5.785], [5.71, 3.415, 8.133], [10.356, 0.557, 11.185], [0.17, 2.145, 11.072], [7.04, 8.724, 5.959], [2.346, 1.606, 15.957], [10.304, 8.582, 17.946], [8.46, 1.379, 8.14], [5.622, 3.409, 9.76], [7.728, 0.327, 11.606], [4.424, 7.41, 6.705], [9.8, 4.267, 16.334], [5.634, 8.903, 5.155], [6.096, 5.799, 11.684], [6.798, 1.578, 12.027], [9.16, 6.843, 7.498], [8.917, 5.226, 5.447], [3.02, 1.831, 9.756], [8.134, 7.363, 9.844], [3.354, 1.25, 6.636], [6.888, 8.104, 7.48], [7.51, 6.475, 12.09], [7.098, 3.296, 5.863], [4.581, 2.198, 6.124], [8.854, 0.055, 7.29], [3.324, 10.162, 13.442], [5.364, 1.113, 12.723], [1.863, 7.658, 7.582], [5.371, 5.194, 12.986], [5.052, 6.821, 11.017], [4.182, 0.136, 12.163], [8.114, 7.74, 5.212], [9.035, 1.619, 21.831], [6.402, 3.397, 17.369], [7.202, 5.056, 18.232], [6.226, 1.616, 21.881], [9.036, 5.121, 21.828], [1.845, 9.574, 15.66], [1.296, 3.368, 20.069], [3.792, 8.617, 21.832], [6.709, 6.325, 15.386], [4.481, 2.734, 17.259], [4.136, 2.111, 15.137], [10.33, 10.366, 21.458], [9.566, 0.117, 16.28], [1.432, 3.598, 13.955], [3.786, 1.624, 21.827], [6.954, 1.593, 18.136], [7.664, 1.618, 20.358], [1.438, 6.866, 16.393], [3.828, 6.867, 19.872], [5.787, 3.462, 15.32], [9.042, 8.62, 21.831], [9.443, 7.982, 15.557], [4.488, 0.157, 16.49], [3.784, 5.121, 21.832], [6.225, 5.117, 21.882], [3.821, 3.375, 19.872], [8.542, 1.665, 14.84], [5.08, 6.868, 21.458], [6.773, 6.785, 17.242], [2.415, 5.119, 20.356], [2.51, 3.376, 17.453], [0.398, 6.744, 18.092], [5.042, 5.326, 14.931], [6.546, 3.368, 20.068], [10.333, 6.868, 21.453], [3.094, 4.106, 15.484], [10.386, 5.012, 14.924], [7.786, 8.826, 17.434], [2.362, 5.372, 18.24], [9.072, 3.367, 19.874], [6.341, 10.375, 17.262], [2.648, 8.409, 14.246], [7.663, 5.118, 20.357], [3.552, 6.957, 17.383], [9.075, 10.366, 19.874], [0.977, 5.119, 21.879], [8.403, 3.369, 16.227], [2.727, 10.431, 17.333], [0.976, 1.617, 21.885], [6.233, 8.62, 21.883], [6.55, 10.367, 20.066], [5.076, 3.368, 21.456], [2.551, 8.556, 18.21], [4.998, 5.542, 17.124], [6.551, 6.869, 20.071], [5.083, 10.366, 21.456], [1.3, 10.368, 20.069], [3.826, 10.365, 19.875], [5.299, 8.156, 17.528], [9.076, 6.87, 19.871], [2.208, 1.561, 18.338], [2.419, 8.619, 20.358], [2.412, 1.619, 20.358], [9.508, 0.23, 13.638], [0.564, 3.646, 17.106], [1.302, 6.87, 20.064], [1.963, 5.046, 12.594], [10.326, 3.367, 21.458], [3.838, 7.134, 15.237], [7.668, 8.618, 20.359], [0.983, 8.617, 21.881], [1.002, 7.385, 13.711], [3.044, 2.48, 13.526], [1.295, 6.594, 12.009], [9.491, 5.683, 17.186], [0.358, 2.942, 12.399], [0.671, 0.599, 15.135], [0.136, 6.784, 15.125], [1.832, 6.12, 10.124], [10.448, 2.399, 14.856], [2.41, 4.357, 10.821]]}, "structure_after_r2SCAN": {"cell_angstrom": [10.5, 10.5, 27.0], "elements": "Si O Si O O O O O O Si O O Si O O O Si O O O Si O O O Si O O O O O Si O Si Si Si Si Si Si O O O O O Si Si O O O Si O O Si O Si Si O O Si O Si O O O O Si O O O O O Si O O Hf O O O O O O O O Hf Hf O Hf O O Hf O O O O O O O O O Hf Hf Hf Hf Hf Hf Hf O Hf O O O O O Hf Hf Hf Hf O O O Hf O O O Hf O O O Hf O O O O O Hf Hf O O O O Hf O Hf O O O Al O O Mg Al O O Mg", "tags": "001010011000010001111111000001010000111000110110110101100110010001101110211221221112112121212112221212111221111211212211222211222212122112121221111111111", "positions_angstrom": [[4.132, 8.754, 5.817], [2.688, 8.373, 5.115], [8.945, 10.299, 11.986], [7.721, 10.191, 6.178], [6.378, 0.825, 15.242], [3.812, 10.216, 6.425], [1.936, 1.716, 5.935], [3.908, 3.208, 9.991], [4.76, 9.27, 11.577], [5.612, 3.394, 6.529], [0.353, 2.418, 8.025], [10.269, 0.332, 6.531], [8.254, 7.881, 8.352], [9.505, 2.832, 10.217], [8.756, 3.938, 7.787], [3.432, 5.638, 8.235], [9.342, 2.672, 8.618], [1.566, 2.452, 10.313], [2.736, 7.695, 12.083], [6.208, 2.136, 10.45], [3.941, 8.005, 11.003], [6.182, 4.698, 10.37], [7.353, 2.416, 13.005], [9.95, 6.468, 11.141], [0.407, 1.832, 6.487], [3.043, 1.366, 8.204], [9.001, 9.326, 8.335], [4.945, 4.82, 6.105], [0.233, 7.231, 5.436], [8.858, 8.698, 11.908], [9.237, 6.753, 5.875], [3.268, 8.171, 9.54], [8.638, 3.799, 6.16], [2.546, 6.866, 8.86], [3.883, 5.871, 6.68], [1.753, 7.31, 5.962], [8.574, 7.231, 11.263], [9.005, 9.283, 16.311], [3.352, 0.672, 10.72], [9.83, 2.774, 5.659], [2.514, 5.866, 5.785], [5.71, 3.415, 8.133], [10.15, 0.436, 11.022], [0.144, 2.002, 11.075], [7.04, 8.724, 5.959], [1.977, 2.105, 15.269], [9.996, 8.585, 17.384], [8.46, 1.379, 8.14], [5.552, 3.395, 9.717], [7.463, 0.263, 11.511], [4.424, 7.41, 6.705], [9.368, 4.387, 15.684], [5.634, 8.903, 5.155], [5.968, 5.837, 11.513], [6.587, 1.55, 11.915], [9.16, 6.843, 7.498], [8.917, 5.226, 5.447], [2.954, 1.853, 9.732], [7.889, 7.408, 9.804], [3.354, 1.25, 6.636], [6.888, 8.104, 7.48], [7.387, 6.405, 12.05], [7.098, 3.296, 5.863], [4.581, 2.198, 6.124], [8.854, 0.055, 7.29], [2.999, 10.292, 13.312], [5.132, 1.145, 12.656], [1.863, 7.658, 7.582], [4.923, 5.274, 12.61], [5.079, 6.921, 10.735], [4.001, 0.091, 12.088], [8.114, 7.74, 5.212], [8.601, 1.795, 21.29], [6.011, 3.633, 16.951], [6.973, 5.24, 17.739], [5.792, 1.793, 21.34], [8.602, 5.298, 21.287], [1.322, 9.895, 15.257], [0.862, 3.544, 19.528], [3.357, 8.794, 21.291], [6.275, 6.503, 14.862], [4.078, 2.87, 16.744], [3.986, 2.138, 14.65], [9.896, 10.542, 20.916], [9.187, 0.367, 15.99], [1.21, 3.807, 13.902], [3.352, 1.8, 21.286], [6.54, 1.776, 17.68], [7.229, 1.795, 19.817], [0.916, 7.126, 15.664], [3.393, 7.043, 19.331], [5.384, 3.635, 14.888], [8.608, 8.796, 21.29], [8.921, 8.346, 14.977], [3.996, 0.26, 16.189], [3.349, 5.298, 21.291], [5.791, 5.293, 21.341], [3.387, 3.551, 19.331], [8.12, 1.743, 14.729], [4.646, 7.044, 20.917], [6.766, 6.927, 16.635], [1.981, 5.296, 19.815], [2.219, 3.624, 17.003], [0.104, 6.665, 17.364], [4.556, 5.482, 14.557], [6.112, 3.545, 19.527], [9.899, 7.044, 20.912], [2.654, 4.616, 15.211], [9.921, 5.198, 14.284], [7.48, 9.058, 17.036], [2.078, 5.62, 17.728], [8.638, 3.543, 19.333], [5.875, 10.491, 16.949], [2.139, 8.449, 14.08], [7.229, 5.295, 19.816], [3.538, 7.161, 17.151], [8.641, 10.543, 19.333], [0.542, 5.295, 21.338], [7.881, 3.592, 15.852], [2.202, 10.557, 16.923], [0.542, 1.794, 21.344], [5.798, 8.796, 21.342], [6.115, 10.544, 19.525], [4.641, 3.545, 20.914], [2.247, 8.69, 17.672], [4.796, 5.625, 16.746], [6.117, 7.046, 19.53], [4.649, 10.543, 20.915], [0.865, 10.545, 19.528], [3.392, 10.541, 19.334], [5.18, 8.322, 17.172], [8.642, 7.046, 19.33], [1.708, 1.789, 17.758], [1.984, 8.796, 19.817], [1.978, 1.795, 19.817], [9.237, 0.435, 13.445], [0.176, 4.415, 16.722], [0.868, 7.046, 19.523], [1.612, 5.163, 12.54], [9.892, 3.543, 20.917], [3.496, 7.343, 15.036], [7.234, 8.795, 19.818], [0.548, 8.793, 21.34], [0.547, 7.625, 13.218], [3.1, 3.023, 13.11], [1.097, 6.639, 11.726], [8.903, 6.077, 16.321], [0.464, 2.393, 12.584], [0.358, 0.98, 14.54], [-0.508, 7.0, 14.552], [1.889, 6.063, 10.119], [9.935, 2.833, 14.879], [2.771, 4.279, 11.285]]}, "run_times": ["melt and quench of 2 cells with the learned potential PET-MAD, 64 runs (153 atoms): 1,910 to 5,342 s each on 4 vCPUs (AMD EPYC, Intel Xeon).", "r²SCAN relaxation, 128 runs (153 atoms): 105 to 599 s each on 16 vCPUs (AMD EPYC, Intel Xeon).", "HSE06 single point, 3 runs (153 atoms): 315 to 392 s each on 16 vCPUs (AMD EPYC)."]}